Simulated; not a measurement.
{"layers_of": "Al(CH3)", "formula": "AlCH3", "series": "Only the coverage changes.", "face": "Cu(111)", "about": "Part of a network of reactions for the thermal atomic layer deposition of Cu on itself. The slab was cut from the crystal at rev-vdW-DF2's lattice (a = 3.608 Å), and is 6.2 Å thick, with its lowest 50% of atoms held. In rev-vdW-DF2's tests of this slab with Cl, CO and an adatom, a finer k-mesh than the energies' moved an energy of adsorption by up to 0.02 eV (1.4%), a wider cell (where the site was the same) by 0.03 eV (2.2%), and more held layers by 0.04 eV (3.0%), where the percentages are of those energies' mean size.", "method": "Plane-wave PAW DFT in our DFT code. rev-vdW-DF2 made the structures and vibrations, from starts that learned potentials proposed, and r²SCAN+rVV10, optB88-vdW and RPBE are single points on those structures. optB88-vdW is close kin to rev-vdW-DF2, so their agreement shows little. RPBE has no dispersion, so it binds large fragments too weakly, to the slab and to each other. A star marks what is adsorbed. Energies are electronic, with no zero-point energy unless they say so. PET-MAD ran with D3 dispersion. The slab is Cu64, with its lowest 32 atoms held, in a cell of 0.90 nm² by 25 Å, with a dipole correction. Its k-mesh is 2×2 shifted for structures and 4×4 shifted for energies, which are extrapolated from a Gaussian smearing of 0.2 eV. Each energy had a search for lower electronic states. rev-vdW-DF2's also tested for a magnet, and the other methods have spin only where it found one. Each layer is the lowest that was found with every copy whole and touching the slab, and with no atom of the slab over about 1.8 Å from its site. It has to repeat with the cell, so an order that doesn't fit is missed. Copies may not come within bonding distance, of about 1.25 single bonds, except by metal, Si or B atoms, or as bare P. Nothing here tests a layer against breaking up, or against a compound of the film.", "known_errors": ["Against 9 binding energies of H, O and small molecules on Ru, Rh and Ir, derived from measurements, the mean absolute error was 0.33 eV (29% of the mean size) in rev-vdW-DF2, 0.49 (43%) in r²SCAN+rVV10, 0.33 (29%) in optB88-vdW and 0.29 (25%) in RPBE. In rev-vdW-DF2, all of them were too strong. RPBE's error is mostly that of NH₃ and two alkanes, which it binds too weakly or not at all. In rev-vdW-DF2, 7 differences between them of over 0.2 eV (0.61 on average) were 25% off, and 100% had the right sign. So rev-vdW-DF2 missed our pass mark (0.2 eV and 25%, with differences under 50% off and 85% right in sign). Trends between faces are barely tested. No measured case had a halogen, a precursor or a large ligand, or was on Mo or a compound.", "Against the 7 densest layers seen in vacuum on Ru and Rh, the mean absolute error was 0.10 of a layer (17% of the mean size) in rev-vdW-DF2, 0.14 (23%) in r²SCAN+rVV10, 0.10 (17%) in optB88-vdW and 0.08 (14%) in RPBE. Ours end where one more molecule binds by under 30 kT, partly at assumed temperatures, and Cl's and Br's were 56% and 31% too dense in rev-vdW-DF2, though slow sticking may limit the measured ones. Against 2 measured falls of binding with coverage on Ru, the mean absolute error was 0.18 eV (41% of the mean size) in rev-vdW-DF2, 0.15 (34%) in r²SCAN+rVV10, 0.18 (40%) in optB88-vdW and 0.07 (16%) in RPBE. So rev-vdW-DF2 met our pass mark (20% in the layers, and 0.2 eV and 50% in the falls). No measured case was of a large ligand, or on Mo or a compound.", "For 42 random fragments and faces, a search twice as long from another seed differed by 0.010 eV a copy on average over 216 counts (4% of their mean change with coverage), and 0.24 at worst, where no atom of the slab had moved by over 0.8 Å. Where one had, it was 0.037 eV a copy on average over 69 counts (11% of their mean change with coverage), and 0.23 at worst.", "In 54 random cases with no spin in the narrower cells, VASP's r²SCAN+rVV10 gave the changes in a copy's mean energy with coverage within 0.011 eV of this program's on average (2.4% of their mean size), and 0.05 eV at worst."], "search": "At each count the learned potential PET-MAD began 80 to 96 relaxations, of ordered and random arrangements and of changes to the lowest. Another learned potential also ranked the lowest, with short anneals. DFT relaxed up to 4 of each count, and a lower one may exist.", "reaction": "Al(solid) + CH4(g) → Al(CH3)* + 0.5 H2(g)", "how_to_read": "A further copy's energy is the mean for those added since the row before. Structures have z from the clean slab's highest atom, and leave out H. Distances between copies leave out H. Only the last listed copy vibrates, with everything else still, and it needn't be a typical one.", "clean_face_in_rev-vdW-DF2": {"sides_Å": [[10.2, 0.0], [-5.1, 8.84]], "repeats_of_its_smallest_cell": 16, "work_function_eV": 5.02, "highest_atoms_Å": "Cu -0.03 1.49 -2.06; Cu -1.30 3.70 -2.06; Cu -2.58 5.91 -2.06; Cu -3.85 8.12 -2.06; Cu 2.52 1.49 -2.06; Cu 1.25 3.70 -2.06; Cu -0.03 5.91 -2.06; Cu -1.30 8.12 -2.06; Cu 5.08 1.49 -2.06; Cu 3.80 3.70 -2.06; Cu 2.52 5.91 -2.06; Cu 1.25 8.12 -2.06; Cu 7.63 1.49 -2.06; Cu 6.35 3.70 -2.06; Cu 5.07 5.91 -2.06; Cu 3.80 8.12 -2.06; Cu 1.24 0.75 0.00; Cu -0.03 2.96 0.00; Cu -1.31 5.17 0.00; Cu -2.58 7.38 0.00; Cu 3.80 0.75 0.00; Cu 2.52 2.96 0.00; Cu 1.24 5.17 0.00; Cu -0.03 7.38 0.00; Cu 6.35 0.75 0.00; Cu 5.07 2.96 0.00; Cu 3.80 5.17 0.00; Cu 2.52 7.38 0.00; Cu 8.90 0.75 0.00; Cu 7.62 2.96 0.00; Cu 6.35 5.17 0.00; Cu 5.07 7.38 0.00"}, "layers": [{"copies": 1, "per_nm²": 1.1, "each_further_copy_eV": {"rev-vdW-DF2": -0.11, "r²SCAN+rVV10": -0.14, "optB88-vdW": -0.22, "RPBE": 0.22, "range": "0.44 eV, 255% of their mean size (0.11 eV without RPBE)", "signs": "differ, but only by RPBE's"}, "in_rev-vdW-DF2": {"copies_by_their_bonds": {"Al to 3 Cu": 1}, "bonds_to_the_slab_Å": {"Al–Cu": "2.42 to 2.44"}, "mean_bader_charge_e": 0.97, "work_function_eV": 4.56, "largest_move_of_a_slab_atom_Å": 0.05, "the_last_copy's_wavenumbers_cm-1": "25 62 67 117 125 225 617 618 644 1164 1390 1392 2935 3017 3019", "structure_Å": "Al 5.09 0.01 1.90; C 5.09 0.01 3.86"}}, {"copies": 3, "per_nm²": 3.3, "each_further_copy_eV": {"rev-vdW-DF2": -0.13, "r²SCAN+rVV10": -0.2, "optB88-vdW": -0.24, "RPBE": 0.29, "range": "0.53 eV, 247% of their mean size (0.11 eV without RPBE)", "signs": "differ, but only by RPBE's"}, "mean_of_all_copies_eV": {"rev-vdW-DF2": -0.12, "r²SCAN+rVV10": -0.18, "optB88-vdW": -0.23, "RPBE": 0.27}, "in_rev-vdW-DF2": {"copies_by_their_bonds": {"Al to 3 Cu": 3}, "bonds_to_the_slab_Å": {"Al–Cu": "2.40 to 2.45"}, "to_the_nearest_other_copy_Å": "3.23", "mean_bader_charge_e": 0.96, "work_function_eV": 4.28, "largest_move_of_a_slab_atom_Å": 0.11, "the_last_copy's_wavenumbers_cm-1": "60 72 104 122 135 228 615 616 633 1162 1389 1391 2933 3013 3015", "structure_Å": "Al 3.80 7.92 1.90; C 3.80 7.60 3.83; Al -1.43 2.30 1.94; C -1.72 2.47 3.88; Al 1.42 3.80 1.90; C 1.70 3.95 3.83"}}, {"copies": 4, "per_nm²": 4.4, "each_further_copy_eV": {"rev-vdW-DF2": -0.26, "r²SCAN+rVV10": -0.33, "optB88-vdW": -0.38, "RPBE": 0.21, "range": "0.59 eV, 200% of their mean size (0.12 eV without RPBE)", "signs": "differ, but only by RPBE's"}, "mean_of_all_copies_eV": {"rev-vdW-DF2": -0.16, "r²SCAN+rVV10": -0.22, "optB88-vdW": -0.27, "RPBE": 0.25}, "in_rev-vdW-DF2": {"copies_by_their_bonds": {"Al to 3 Cu": 4}, "bonds_to_the_slab_Å": {"Al–Cu": "2.39 to 2.47"}, "to_the_nearest_other_copy_Å": "3.17 to 3.27", "contacts_of_bonding_length_between_copies": {"Al–Al": 1}, "mean_bader_charge_e": 0.95, "work_function_eV": 4.23, "largest_move_of_a_slab_atom_Å": 0.17, "the_last_copy's_wavenumbers_cm-1": "67 84 102 119 143 232 614 618 632 1161 1388 1392 2928 3009 3012", "structure_Å": "Al 0.17 6.02 1.90; C 0.48 6.16 3.83; Al 7.44 1.39 1.93; C 7.15 1.16 3.87; Al -2.67 4.56 1.95; C -2.99 4.81 3.87; Al 0.17 -0.06 1.90; C 0.41 -0.16 3.85"}}, {"copies": 6, "per_nm²": 6.7, "each_further_copy_eV": {"rev-vdW-DF2": -0.24, "r²SCAN+rVV10": -0.32, "optB88-vdW": -0.36, "RPBE": 0.35, "range": "0.71 eV, 224% of their mean size (0.12 eV without RPBE)", "signs": "differ, but only by RPBE's"}, "mean_of_all_copies_eV": {"rev-vdW-DF2": -0.18, "r²SCAN+rVV10": -0.25, "optB88-vdW": -0.3, "RPBE": 0.29}, "in_rev-vdW-DF2": {"copies_by_their_bonds": {"Al to 3 Cu": 6}, "bonds_to_the_slab_Å": {"Al–Cu": "2.40 to 2.47"}, "to_the_nearest_other_copy_Å": "3.10", "contacts_of_bonding_length_between_copies": {"Al–Al": 6}, "mean_bader_charge_e": 0.95, "work_function_eV": 4.24, "largest_move_of_a_slab_atom_Å": 0.22, "the_last_copy's_wavenumbers_cm-1": "106 128 135 154 180 227 612 618 619 1157 1391 1392 2936 3014 3017", "structure_Å": "Al -1.41 2.37 1.95; C -1.76 2.67 3.86; Al 6.27 6.48 1.93; C 6.18 6.08 3.87; Al 1.29 3.89 1.94; C 1.38 4.28 3.87; Al -1.23 7.99 1.95; C -0.88 7.69 3.86; Al 3.58 8.11 1.94; C 3.20 7.97 3.87; Al 3.98 2.25 1.93; C 4.36 2.39 3.87"}}, {"copies": 7, "per_nm²": 7.8, "each_further_copy_eV": {"rev-vdW-DF2": 0.12, "r²SCAN+rVV10": -0.05, "optB88-vdW": 0.06, "RPBE": 0.96, "range": "1.01 eV, 339% of their mean size (0.17 eV without RPBE)", "signs": "differ"}, "mean_of_all_copies_eV": {"rev-vdW-DF2": -0.14, "r²SCAN+rVV10": -0.22, "optB88-vdW": -0.25, "RPBE": 0.38}, "in_rev-vdW-DF2": {"copies_by_their_bonds": {"Al to 3 Cu": 7}, "bonds_to_the_slab_Å": {"Al–Cu": "2.37 to 2.52"}, "to_the_nearest_other_copy_Å": "3.02 to 3.06", "contacts_of_bonding_length_between_copies": {"Al–Al": 9}, "mean_bader_charge_e": 0.93, "work_function_eV": 4.27, "largest_move_of_a_slab_atom_Å": 0.23, "the_last_copy's_wavenumbers_cm-1": "122 147 162 187 234 262 610 623 639 1151 1400 1403 2939 3022 3047", "structure_Å": "Al -2.76 5.82 1.99; C -3.08 5.79 3.95; Al 0.09 1.41 1.97; C 0.27 1.12 3.93; Al -0.04 4.43 2.00; C -0.04 4.44 3.99; Al 4.84 4.15 1.91; C 4.55 3.60 3.78; Al 2.85 0.00 1.92; C 3.45 0.00 3.79; Al 2.50 6.10 1.98; C 2.67 6.38 3.94; Al 2.38 9.15 1.91; C 2.01 9.69 3.77"}}, {"copies": 8, "per_nm²": 8.9, "each_further_copy_eV": {"rev-vdW-DF2": 1.02, "r²SCAN+rVV10": 0.99, "optB88-vdW": 0.97, "RPBE": 1.97, "range": "1.00 eV, 81% of their mean size (0.05 eV without RPBE)", "signs": "agree"}, "mean_of_all_copies_eV": {"rev-vdW-DF2": 0.0, "r²SCAN+rVV10": -0.07, "optB88-vdW": -0.09, "RPBE": 0.58}, "in_rev-vdW-DF2": {"copies_by_their_bonds": {"Al to 3 Cu": 7, "Al to 4 Cu": 1}, "bonds_to_the_slab_Å": {"Al–Cu": "2.36 to 2.99"}, "to_the_nearest_other_copy_Å": "2.78 to 3.01", "contacts_of_bonding_length_between_copies": {"Al–Al": 11}, "mean_bader_charge_e": 0.8, "work_function_eV": 4.29, "largest_move_of_a_slab_atom_Å": 0.28, "the_last_copy_is_bonded": "Al to 3 Cu", "the_last_copy's_wavenumbers_cm-1": "142 169 205 217 263 339 606 624 636 1155 1401 1408 2989 3065 3087", "structure_Å": "Al 3.91 3.23 2.00; C 4.25 2.91 3.93; Al 4.02 8.31 2.11; C 4.04 8.58 4.08; Al -1.39 6.81 1.97; C -1.63 7.00 3.93; Al 7.77 4.05 1.91; C 8.14 3.42 3.74; Al 2.37 5.84 2.12; C 1.62 5.52 3.93; Al 1.11 2.13 1.98; C 1.15 2.04 3.95; Al 5.30 5.84 2.15; C 5.51 5.83 4.14; Al 6.16 -0.31 1.96; C 6.03 0.26 3.84"}}, {"copies": 9, "per_nm²": 10.0, "each_further_copy_eV": {"rev-vdW-DF2": 0.7, "r²SCAN+rVV10": 0.52, "optB88-vdW": 0.72, "RPBE": 1.62, "range": "1.10 eV, 124% of their mean size (0.20 eV without RPBE)", "signs": "agree"}, "mean_of_all_copies_eV": {"rev-vdW-DF2": 0.08, "r²SCAN+rVV10": -0.01, "optB88-vdW": 0.0, "RPBE": 0.7}, "in_rev-vdW-DF2": {"copies_by_their_bonds": {"Al to 3 Cu": 8, "Al to 4 Cu": 1}, "bonds_to_the_slab_Å": {"Al–Cu": "2.36 to 2.97"}, "to_the_nearest_other_copy_Å": "2.81 to 3.01", "contacts_of_bonding_length_between_copies": {"Al–Al": 16}, "mean_bader_charge_e": 0.73, "work_function_eV": 4.41, "largest_move_of_a_slab_atom_Å": 0.29, "the_last_copy_is_bonded": "Al to 4 Cu", "the_last_copy's_wavenumbers_cm-1": "120 169 205 261 269 344 604 626 632 1144 1419 1425 3008 3088 3105", "structure_Å": "Al 0.48 5.95 1.92; C 1.06 5.75 3.79; Al -1.09 3.25 1.94; C -0.61 2.81 3.79; Al 4.88 5.80 2.19; C 4.50 5.73 4.15; Al -3.86 8.34 2.20; C -3.99 8.71 4.16; Al -0.96 8.36 2.09; C -0.61 8.67 4.03; Al 6.30 3.28 2.09; C 6.23 2.84 4.03; Al -2.46 5.84 2.32; C -2.29 5.74 4.33; Al 3.45 2.41 1.90; C 2.88 2.76 3.75; Al 8.44 -0.46 1.97; C 7.96 -0.19 3.85"}}, {"copies": 10, "per_nm²": 11.1, "each_further_copy_eV": {"rev-vdW-DF2": 3.4, "r²SCAN+rVV10": 3.43, "optB88-vdW": 3.45, "RPBE": 4.48, "range": "1.08 eV, 29% of their mean size (0.05 eV without RPBE)", "signs": "agree"}, "mean_of_all_copies_eV": {"rev-vdW-DF2": 0.41, "r²SCAN+rVV10": 0.34, "optB88-vdW": 0.34, "RPBE": 1.08}, "in_rev-vdW-DF2": {"copies_by_their_bonds": {"Al to 3 Cu": 10}, "bonds_to_the_slab_Å": {"Al–Cu": "2.36 to 2.88"}, "to_the_nearest_other_copy_Å": "2.14 to 2.84", "contacts_of_bonding_length_between_copies": {"Al–Al": 18, "Al–C": 3}, "mean_bader_charge_e": 0.54, "work_function_eV": 4.17, "largest_move_of_a_slab_atom_Å": 0.28, "the_last_copy's_wavenumbers_cm-1": "165 179 248 261 281 312 542 610 637 1154 1406 1422 3004 3077 3099", "structure_Å": "Al -1.26 8.13 2.19; C -1.71 7.87 4.14; Al 2.41 1.74 2.07; C 2.11 2.09 4.02; Al 7.91 1.65 1.89; C 9.30 2.05 3.27; Al 4.84 4.35 1.90; C 6.02 5.82 2.75; Al 5.28 1.73 2.37; C 5.37 1.82 4.41; Al 1.54 8.03 2.30; C 1.97 8.08 4.28; Al -5.24 8.85 2.10; C -5.10 8.22 4.01; Al 7.54 4.37 2.36; C 7.55 4.25 4.40; Al 2.58 5.55 1.80; C 3.48 4.87 3.55; Al -0.02 5.61 2.23; C 0.23 5.27 4.21"}}, {"copies": 11, "per_nm²": 12.2, "mean_of_all_copies_eV": {"rev-vdW-DF2": 0.59, "r²SCAN+rVV10": 0.53, "optB88-vdW": 0.5, "RPBE": 1.18}, "in_rev-vdW-DF2": {"copies_by_their_bonds": {"Al to 5 Cu": 6, "Al to 1 Cu": 3, "Al to 4 Cu": 2}, "bonds_to_the_slab_Å": {"Al–Cu": "2.36 to 2.96"}, "to_the_nearest_other_copy_Å": "2.15 to 2.77", "contacts_of_bonding_length_between_copies": {"Al–Al": 15, "Al–C": 6}, "mean_bader_charge_e": 0.74, "work_function_eV": 3.34, "largest_move_of_a_slab_atom_Å": 1.51, "the_last_copy_is_bonded": "Al to 1 Cu", "the_last_copy's_wavenumbers_cm-1": "165 205 210 241 260 293 544 697 699 1211 1405 1423 2912 2971 3015", "structure_Å": "Al 8.94 2.14 1.97; C 8.95 2.23 3.99; Al 3.86 8.20 1.93; C 3.88 8.01 4.02; Al 1.07 6.69 1.90; C 1.22 6.61 4.03; Al 0.81 -0.02 3.68; C 1.19 0.68 5.60; Al 0.93 3.86 1.88; C 1.29 3.82 3.92; Al 6.42 6.72 1.94; C 6.31 6.67 4.04; Al -0.42 5.24 3.74; C -1.14 5.16 5.66; Al 4.08 2.02 1.88; C 3.88 2.25 3.94; Al -1.38 8.09 1.99; C -1.30 8.15 4.01; Al 6.50 3.53 1.91; C 6.27 3.67 4.00; Al 5.99 1.54 3.74; C 6.32 0.91 5.66"}}], "denser_layers": "With 12 copies DFT's relaxations left no such layer: a copy broke up (5 starts). So the last row is where the search ended, and a real layer may saturate before or after it.", "unevenness": "In rev-vdW-DF2 these counts lie above patches of a thinner and a denser layer: 3 (0.19 eV a cell), 10 (0.54 eV a cell). Either the copies gather into islands, or the denser layer rebuilds the face, or the cell or the search missed a lower arrangement.", "lower_structures": ["In rev-vdW-DF2, with 11 in the cell, a start in which a copy broke up ended 3.63 eV a cell lower, so that layer is at best metastable."], "whether_the_methods_agree_on_further_copies": {"margin_eV": 0.05, "on_each_member's_sign": {"agree": 3, "disagree": 5}, "on_each_pair's_order": {"agree": 23, "disagree": 3, "too_close_to_tell": 2}}, "doubts": ["Some of these results are doubtful; see the notes after them."], "notes_on_the_results": {"doubts": ["With 11 in the cell, atoms of the slab move by up to 1.5 Å, which the listed structures don't show. So those energies include a lifting of atoms or a rebuilding of the face, which wasn't searched for itself. They can lie several eV a cell above the lowest, so no further copy's energy is listed between such a row and the next."]}, "run_times": ["a search for a fragment's layers with the learned potential PET-MAD (129 atoms): 8,081 s on 16 vCPUs (Intel Xeon).", "anneals by molecular dynamics, and relaxations with a learned potential, and not DFT, 10 runs (69 to 124 atoms): 51 to 125 s each on one shared H100.", "relaxations with a learned potential, and not DFT, 10 runs (69 to 124 atoms): 1 to 6 s each on one shared H100.", "rev-vdW-DF2 relaxation of a slab in our DFT code, 42 runs (64 to 124 atoms): 33 to 1,032 s each on 16 vCPUs (AMD EPYC, Intel Xeon).", "rev-vdW-DF2 single point on a slab in our DFT code, with a search for lower electronic states, 9 runs (64 to 109 atoms): 22 to 1,066 s each on 16 vCPUs (AMD EPYC, Intel Xeon).", "r²SCAN+rVV10 single point on a slab in our DFT code, with a search for lower electronic states, 8 runs (64 to 109 atoms): 189 to 950 s each on 16 vCPUs (AMD EPYC, Intel Xeon).", "optB88-vdW single point on a slab in our DFT code, with a search for lower electronic states, 8 runs (64 to 109 atoms): 56 to 259 s each on 16 vCPUs (AMD EPYC, Intel Xeon).", "RPBE single point on a slab in our DFT code, with a search for lower electronic states, 8 runs (64 to 109 atoms): 44 to 119 s each on 16 vCPUs (AMD EPYC, Intel Xeon).", "rev-vdW-DF2 force constants of an adsorbate by finite differences in our DFT code, 9 runs (69 to 119 atoms): 367 to 1,126 s each on 16 vCPUs (AMD EPYC, Intel Xeon).", "rev-vdW-DF2 single point on a slab in our DFT code, with a search for lower electronic states, 2 runs (114 to 119 atoms): 281 to 759 s each on 32 vCPUs (Intel Xeon).", "r²SCAN+rVV10 single point on a slab in our DFT code, with a search for lower electronic states, 2 runs (114 to 119 atoms): 216 to 221 s each on 32 vCPUs (Intel Xeon).", "optB88-vdW single point on a slab in our DFT code, with a search for lower electronic states, 2 runs (114 to 119 atoms): 169 to 174 s each on 32 vCPUs (Intel Xeon).", "RPBE single point on a slab in our DFT code, with a search for lower electronic states, 2 runs (114 to 119 atoms): 48 to 61 s each on 32 vCPUs (Intel Xeon)."]}